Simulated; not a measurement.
{"formula": "C17H20Br2O", "space_group": "P2_1", "property": "orbital make-up of the electronic states", "method": {"name": "r²SCAN+rVV10, with Löwdin's projections of the states", "program": "our DFT code", "known_error": "In our tests on 61 crystals, our DFT code and VASP agreed within 0.05 eV on a centre and 1 point on a share nine times in ten, but another choice of orbitals often changes a share by 10 to 60% of itself, and typically moves a centre by 0.1 eV, or by 0.3 for an early metal's d and 0.7 for a metal's p."}, "notes": ["Our DFT code projects the states on free atoms' orbitals, made orthogonal by Löwdin's method, and our own script averages over energy, so counts and shares are approximate.", "A shell's centre is the mean energy of the middle 80% of its filled states, over all its element's atoms, and its marks are the means around their 10% and 90% points. Its count includes its share of the bonds, so a formally empty shell has one too.", "What a shell has below the lowest energy that is counted, as in the 2s bands of N, O and F, is left out, so its count can be short.", "Energies are from the valence-band top, and states are counted down to −12 eV. A shell may have gaps between its marks, so its centre is a mean and needn't be a level. Weight in a distant band can pull a mark far out, and the centre too.", "The shares of the highest filled and the lowest empty state are means over any states that are degenerate with them. Those within 0.3 eV can differ, since a flatter band nearby can outweigh that state.", "The rest of the states lies in shells that aren't named, such as most elements' outer s, or in no orbital, as between the atoms.", "These states are calculated without spin–orbit coupling, which would split Br 4p.", "The remaining notes are on the crystal's structure and ground state.", "In a crystal of molecules, the gap in r²SCAN+rVV10 was typically 35 to 45% narrower than by G₀W₀ in our tests."], "structure": {"cell": {"a": 10.316, "b": 6.892, "c": 11.626, "beta": 110.55}, "sites": [["C", "2a", 0.0145, 0.0028, 0.018], ["C", "2a", 0.0394, 0.5121, 0.7949], ["C", "2a", 0.0566, 0.0102, 0.1455], ["C", "2a", 0.1168, 0.0018, 0.9532], ["C", "2a", 0.1274, 0.4975, 0.0487], ["C", "2a", 0.176, 0.8571, 0.5177], ["C", "2a", 0.1811, 0.5078, 0.8616], ["C", "2a", 0.2198, 0.8131, 0.6551], ["C", "2a", 0.2228, 0.5, 0.9896], ["C", "2a", 0.2468, 0.5973, 0.6741], ["C", "2a", 0.2818, 0.7857, 0.4621], ["C", "2a", 0.2887, 0.5059, 0.8018], ["C", "2a", 0.3237, 0.5743, 0.4897], ["C", "2a", 0.3321, 0.2989, 0.7782], ["C", "2a", 0.3543, 0.5257, 0.6229], ["C", "2a", 0.3858, 0.3188, 0.6721], ["C", "2a", 0.431, 0.1942, 0.889], ["H", "2a", 0.0017, 0.5189, 0.6955], ["H", "2a", 0.0754, 0.7885, 0.4699], ["H", "2a", 0.1022, 0.8738, 0.8947], ["H", "2a", 0.1033, 0.13, 0.8948], ["H", "2a", 0.1392, 0.858, 0.6904], ["H", "2a", 0.1663, 0.0167, 0.1993], ["H", "2a", 0.1631, 0.4918, 0.1483], ["H", "2a", 0.1522, 0.5218, 0.6162], ["H", "2a", 0.1622, 1.0133, 0.5019], ["H", "2a", 0.2227, 1.0006, 0.0187], ["H", "2a", 0.2444, 0.8077, 0.3629], ["H", "2a", 0.2363, 0.2131, 0.7396], ["H", "2a", 0.3142, 0.8931, 0.7056], ["H", "2a", 0.3322, 0.4962, 0.0438], ["H", "2a", 0.3767, 0.8715, 0.4999], ["H", "2a", 0.3813, 0.5803, 0.8629], ["H", "2a", 0.3854, 0.1781, 0.9601], ["H", "2a", 0.4065, 0.532, 0.4574], ["H", "2a", 0.4554, 0.0501, 0.8633], ["H", "2a", 0.4724, 0.7758, 0.0729], ["O", "2a", 0.441, 0.194, 0.6328], ["Br", "2a", 0.1672, 0.4015, 0.3917], ["Br", "2a", 0.4592, 0.1504, 0.2853]], "relaxed_in": "r²SCAN+rVV10", "starting_structure": "a measured one from the Crystallography Open Database"}, "values": {"filled_shells": {"C 2p": {"electrons_per_atom": 2.8, "centre_eV": -4.91, "lower_mark_eV": -9.0, "upper_mark_eV": -1.8}, "H 1s": {"electrons_per_atom": 0.7, "centre_eV": -5.22, "lower_mark_eV": -9.8, "upper_mark_eV": -2.7}, "O 2p": {"electrons_per_atom": 4.5, "centre_eV": -4.17, "lower_mark_eV": -7.2, "upper_mark_eV": -0.8}, "Br 4p": {"electrons_per_atom": 5.1, "centre_eV": -2.33, "lower_mark_eV": -5.2, "upper_mark_eV": -1.6}}, "shares_within_0.3_eV_of_the_valence_band_top_percent": {"C 2p": 91, "H 1s": 5, "O 2p": 3, "the rest": 1}, "shares_within_0.3_eV_of_the_conduction_band_bottom_percent": {"C 2p": 41, "Br 4p": 29, "O 2p": 15, "H 1s": 4, "the rest": 10}, "shares_of_the_highest_filled_state_percent": {"C 2p": 92, "H 1s": 4, "O 2p": 2, "the rest": 1}, "shares_of_the_lowest_empty_state_percent": {"C 2p": 41, "Br 4p": 30, "O 2p": 14, "H 1s": 4, "the rest": 10}}, "ground_state": {"method": "r²SCAN+rVV10", "program": "our DFT code", "energy_above_hull_meV_per_atom": 120, "magnetic_order": "none"}, "run_times": {"this_property": ["Our DFT code, r²SCAN+rVV10 single point with density of states (80 atoms, 36 k-points, 240-point k-mesh for the density of states): 7.6 min on 16 vCPUs (Intel Xeon)."]}}